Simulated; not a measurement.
{"formula": "Sr3MgZn8", "space_group": "R3m", "property": "plasma frequency and Fermi velocity", "method": {"name": "r²SCAN", "program": "The DFT code and BoltzTraP2 26.3.1", "known_error": "In our tests on 28 metals, its plasma frequencies missed the measured ones by 13% in the median and were mostly too high, most of all in the magnets Fe and FeSn, at 1.7 and 2.6 times the measured."}, "notes": ["BoltzTraP2 interpolated the bands from 266 irreducible k-points. The sums over the Fermi surface are at 300 K, without spin–orbit coupling. The plasma frequency is Drude's, unscreened. All electrons are taken to have one mean free path λ, which isn't calculated. Correlations that make electrons heavier are left out."], "values": {"plasma_frequency_eV": 4.32, "rms_fermi_velocity_1e5_m_per_s": 5.73, "resistivity_times_mean_free_path_1e-16_ohm_m2": 16.2, "lowest_plasma_frequency_eV": 4.03, "highest_plasma_frequency_eV": 4.46, "resistivity_times_mean_free_path_along_best_axis_1e-16_ohm_m2": 15.0, "resistivity_times_mean_free_path_along_worst_axis_1e-16_ohm_m2": 19.1}, "structure": {"cell": {"a": 5.614, "c": 27.504}, "sites": [["Sr", "3a", 0, 0, 0], ["Sr", "3a", 0, 0, 0.126], ["Sr", "3a", 0, 0, 0.5051], ["Mg", "3a", 0, 0, 0.63], ["Zn", "3a", 0, 0, 0.3128], ["Zn", "3a", 0, 0, 0.8185], ["Zn", "9b", 0.1666, 0.8334, 0.8991], ["Zn", "9b", 0.1692, 0.8308, 0.395]], "relaxed_in": "r²SCAN", "starting_structure": "a calculated one from the Alexandria database"}, "ground_state": {"method": "r²SCAN", "program": "dft", "energy_above_hull_meV_per_atom": 91, "magnetic_order": "none"}, "notes_on_the_results": {"notes": ["The plasma frequency is 4.46 eV in the ab plane and 4.03 along c, with a root mean square of 4.32. On their own k-mesh, these sums have 0.45 states per eV and atom at the Fermi level.", "The resistivity times λ is 15.0 × 10⁻¹⁶ Ω m² in the ab plane and 19.1 along c, with a harmonic mean of 16.2."]}, "run_times": {"this_property": ["r²SCAN single point with band energies (12 atoms, 196 k-points, bands at 42 k-points): 37 s on 4 vCPUs (Intel Xeon).", "r²SCAN single point with band energies, 4 runs (12 atoms, 196 k-points): from 12 s (bands at 98 k-points) to 39 s (bands at 320 k-points) on 16 vCPUs (AMD EPYC), summing to 1.7 min.", "BoltzTraP2, band interpolation and Boltzmann transport, 3 runs (12 atoms, 8 bands): from 7 s (266 irreducible k-points) to 8 s (98 irreducible k-points) on 4 vCPUs (AMD EPYC), summing to 23 s.", "Together these used 31 vCPU-minutes."]}}